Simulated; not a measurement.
{"formula": "Ca3Al2As4", "space_group": "C2/c", "property": "point defect", "of": {"defect": "Ca vacancy", "site": ["Ca", "8f", 0.1214, 0.372, 0.9758]}, "method": {"name": "r²SCAN supercell at one k-point, searched from several starting structures in PBEsol, corrected for its size, and set against HSE06's band edges", "program": "VASP 6.6.1, with our DFT code for the band edges and the permittivity, and pydefect 0.10.1 for the correction", "known_error": "This sort of defect wasn't checked systematically, but donors' levels deeper than 0.1 eV were 0.4 eV from measured ones on average, and anion vacancies' 0.6 eV; formation energies were 0.5 eV off for Schottky and Frenkel pairs, nearly all in halides, and a like calculation of neutral oxygen vacancies was 0.8 eV off."}, "notes": ["At a charge of 0 or above, the vacancy's holes can bond the anions around it in many ways. So further starting structures brought those anions together, or moved one towards the empty site. The most promising new structures, if any, were also relaxed in r²SCAN, and count where it finds them clearly lower. A still lower one isn't ruled out.", "The remaining notes are on the crystal's structure and ground state.", "The gap in r²SCAN is typically 20 to 30% too narrow, by our tests."], "caution": "Some of these results are doubtful; see the notes after them.", "values": {"host_band_gap_eV": 1.73, "stable_charges": [0, -1, -2], "transition_levels": [{"charges": "0/-1", "above_valence_band_eV": 0.01, "below_conduction_band_eV": 1.72, "kind": "shallow acceptor"}, {"charges": "-1/-2", "above_valence_band_eV": 0.06, "below_conduction_band_eV": 1.67, "kind": "shallow acceptor"}], "formation_energy_with_fermi_level_at_valence_band_top_eV": {"0": 1.91, "-1": 1.92, "-2": 1.98}, "formation_energy_with_fermi_level_in_mid_gap_eV": 0.25, "growth_for_these_energies": {"favours_the_defect": "most", "chemical_potentials_from_elements_at_0_K_eV": {"Ca": -2.58}, "in_equilibrium_with": ["solid AlAs from the Materials Project", "solid CaAs₃ from the Materials Project"]}, "opposite_growth": {"chemical_potentials_from_elements_at_0_K_eV": {"Ca": -1.5}, "in_equilibrium_with": ["elemental Al", "solid Ca₃AlAs₃ from the Materials Project"], "adds_to_formation_energy_eV": 1.08}}, "structure": {"cell": {"a": 12.982, "b": 10.108, "c": 6.636, "beta": 90.79}, "sites": [["Ca", "4e", 0, 0.0988, 0.25], ["Ca", "8f", 0.1214, 0.372, 0.9758], ["Al", "8f", 0.2038, 0.1241, 0.5891], ["As", "8f", 0.1115, 0.3294, 0.4763], ["As", "8f", 0.1544, 0.088, 0.9381]], "relaxed_in": "r²SCAN", "starting_structure": "a calculated one from the Materials Project"}, "ground_state": {"method": "r²SCAN", "program": "our DFT code", "energy_above_hull_meV_per_atom": 0, "magnetic_order": "none"}, "notes_on_the_results": {"notes": ["Charges from +2 to −2 were calculated, in a supercell of 54 atoms whose images lie 10.1 Å apart. There, at one mean-value k-point, away from Γ, VASP relaxed 35 defect structures with PBEsol, and then, with r²SCAN, the best at each charge that the defect held. A relaxation stops, often at its first step in the second functional, once it is predicted to gain under 4 meV more in the first or 8 meV in the second, and that gain is counted. One that runs out of steps may have up to 50 meV left. The size correction (after Kumagai and Oba) uses a static permittivity of 14 to 24 by axis. Of two sites it is on the one that is lowest at a charge of −2, by 0.20 eV in PBEsol. Its other charges were started only there, and on another site its levels may differ.", "Aligned by the mean electrostatic potential, HSE06's valence-band top lies 0.18 eV below r²SCAN's, and its conduction-band bottom 0.11 eV above r²SCAN's, whose gap is 1.44 eV with the supercell's settings. Unless it is said below, a deep level stays put while those edges move, so its depth changes by that edge's shift.", "The level (0/−1) is shallow: no deeper state of its hole was found by a search that began in PBEsol, and a hydrogen-like model with a calculated band mass of 0.33 free-electron masses binds it by roughly 0.015 eV. The level (−1/−2) is shallow: no deeper state of its hole was found by a search that began in PBEsol, and a hydrogen-like model with a calculated band mass of 0.33 free-electron masses binds it by roughly 0.06 eV.", "At a charge of −2, its 6 nearest As (at first 2.91 to 3.35 Å away) move by up to 0.2 Å outwards and 0.1 Å inwards, and its nearest Al (at first 3.44 Å away) moves about 0.05 Å inwards.", "At a charge of 0 it or the atoms near it can rearrange, but the best such structure that was found misses being stable by 0.42 eV where it comes nearest: its 6 nearest As (at first 2.91 to 3.35 Å away) move by up to 0.3 Å outwards and 0.7 Å inwards, and its nearest Al (at first 3.44 Å away) moves about 0.25 Å inwards, and two As have formed a bond of 2.76 Å.", "With the Fermi level at the valence-band top, the formation energy is 2.48 eV at a charge of +2 and 2.88 eV at +1. By these runs those charges are never stable, and in a larger cell the defect may not keep them.", "With the Fermi level less than 0.74 eV below the conduction-band bottom its energy is below zero, so it would form until it had pushed the Fermi level back.", "Another form of this crystal is 4 meV per atom lower, so this one may be unstable to a distortion that this supercell can't hold."]}, "run_times": {"this_property": ["Our DFT code, r²SCAN single point (18 atoms, 24 k-points): 9 s on 4 vCPUs (AMD EPYC).", "Our DFT code, HSE06 single point with band energies (18 atoms, 36 k-points, bands at 1 k-point): 2.3 min on 32 vCPUs (AMD EPYC).", "Our DFT code, r²SCAN single point with band energies (18 atoms, 50 k-points, bands at 4 k-points): 15 s on 4 vCPUs (AMD EPYC).", "Our DFT code, r²SCAN DFPT Γ-point phonons, permittivity and Born charges with their ground state (18 atoms, 54 k-points, further k-points of its own for the field's response): 3.0 min on 16 vCPUs (AMD EPYC).", "pydefect, finite-size charge corrections, 22 runs: 2 to 3 s each on 4 vCPUs, summing to 49 s.", "Its runs, timed or not, include those on the perfect crystal, and any on an element, but not those behind its hull of competing phases."]}}